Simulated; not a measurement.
{"formula": "AcMnOTe2", "space_group": "C2/m", "property": "relaxed structure and formation energy", "method": {"name": "r²SCAN", "program": "dft", "known_error": "On magnetic metals in our tests, it missed measured formation enthalpies by 0.08 eV per atom and volumes by 2% on average."}, "notes": ["A learned potential took the relaxation's first steps, and DFT finished it. No distortion of lower symmetry was looked for, except any that an order of spins or orbitals brings, so the crystal may be unstable against one.", "The values with spin–orbit coupling rest on a further run, with no atom moved and the spins started along c. All the others leave it out.", "The hull is built from a list of measured and predicted phases of these elements, in the same method. Most of those were relaxed by a learned potential and then loosely by DFT, which in a few left the potential's cell as it was.", "In our tests the cohesive energies of 22 transition metals missed by 0.4 eV per atom on average, and a compound carries its elements' errors in proportion.", "The states at the Fermi level are averaged over about 0.1 eV.", "A label such as Mn1 counts that element's sites, in the structure's order.", "Our list of phases has no other structure of this formula, so none was compared.", "Actinium has no stable isotope, so this crystal is radioactive.", "r²SCAN can give a metal moments that are too large, or that the real one lacks, and can choose the wrong order."], "values": {"formation_energy_eV_per_atom": -1.844, "energy_above_hull_meV_per_atom": 41, "cohesive_energy_eV_per_atom": 4.67, "band_gap_eV": 0.0, "states_at_fermi_level_per_eV_per_atom": 0.22, "unenhanced_sommerfeld_coefficient_mJ_per_K2_per_mol_of_atoms": 0.51, "density_g_per_cm3": 7.51, "volume_Å3_per_atom": 24.47, "magnetic_order": "ferromagnetic", "kind_of_order_is_decided_in_this_method": true, "net_moment_μB_per_formula_unit": 4.11, "formation_energy_with_spin_orbit_eV_per_atom": -1.839, "band_gap_with_spin_orbit_eV": 0.0, "states_at_fermi_level_with_spin_orbit_per_eV_per_atom": 0.22, "dimensions_of_bonding": 3, "is_polar": false, "nearest_neighbours_Å": {"Mn–O": 2.11, "Ac–O": 2.5, "Mn–Te": 2.78}, "neighbours": {"Mn1": "6 Te (4 at 2.78 and 2 at 2.80 Å) [MnTe₆ octahedron, angles 81 to 99°]", "Mn2": "2 O at 2.11 Å (180° apart) and 4 Te at 2.94 Å [MnO₂Te₄ octahedron, angles 87 to 93°]", "Ac": "3 O (2 at 2.50 and 1 at 2.51 Å) and 6 Te at 3.39 to 3.68 Å [1 more Te at 4.13 Å]", "O": "1 Mn at 2.11 Å and 3 Ac (2 at 2.50 and 1 at 2.51 Å)", "Te1": "3 Mn (1 at 2.80 and 2 at 2.94 Å) and 3 Ac (1 at 3.39 and 2 at 3.52 Å)", "Te2": "2 Mn at 2.78 Å (99° apart) and 3 Ac (1 at 3.66 and 2 at 3.68 Å)"}, "shortest_distances_of_other_pairs_Å": {"Mn–Ac": 3.78, "Ac–Ac": 3.92}, "lowest_mixture_of_other_formulas": [{"formula": "Ac2O2Te", "space_group": "I4/mmm", "share_of_atoms": 0.5, "formation_energy_eV_per_atom": -3.284, "structure_is_by_analogy": true}, {"formula": "MnTe", "space_group": "P4/nmm", "share_of_atoms": 0.4, "formation_energy_eV_per_atom": -0.607, "structure_is_from": "our own calculations"}, {"formula": "Te", "share_of_atoms": 0.1}], "energy_above_that_mixture_meV_per_atom": 41}, "structure": {"cell": {"a": 12.326, "b": 4.241, "c": 9.363, "beta": 91.44}, "sites": [["Mn", "2a", 0, 0, 0], ["Mn", "2d", 0, 0.5, 0.5], ["Ac", "4i", 0.2259, 0, 0.6724], ["O", "4i", 0.3328, 0, 0.4479], ["Te", "4i", 0.0474, 0, 0.2936], ["Te", "4i", 0.3559, 0, 0.0284]], "relaxed_in": "r²SCAN", "before_relaxation": {"source": "a guess, made by putting other elements into another crystal's structure, and relaxing or resizing it with learned potentials", "space_group": "C2/m", "cell": {"a": 12.349, "b": 4.235, "c": 9.266, "beta": 90.83}, "sites": [["Mn", "2a", 0, 0, 0], ["Mn", "2d", 0, 0.5, 0.5], ["Ac", "4i", 0.2247, 0, 0.6748], ["O", "4i", 0.3332, 0, 0.4472], ["Te", "4i", 0.0497, 0, 0.2909], ["Te", "4i", 0.3546, 0, 0.0294]]}}, "notes_on_the_results": {"notes": ["Through its 6 Te, Mn1 shares faces with 2 Ac, edges with 2 Mn and 4 Ac, and corners with 4 Mn (Mn–Te–Mn 127°) and 4 Ac. Through its 2 O and 4 Te, Mn2 shares faces with 2 Ac, edges with 2 Mn and 4 Ac, and corners with 4 Mn (Mn–Te–Mn 127°) and 4 Ac. Through its 3 O and 6 Te, Ac shares faces with 2 Mn and 2 Ac, edges with 4 Mn and 4 Ac, and corners with 4 Mn and 4 Ac.", "The formation energy is relative to antiferromagnetic δ-Mn (lower in r²SCAN than its usual form), fcc Ac, O₂ molecules and trigonal Te.", "The MnTe in the mixture lies 49 meV per atom below its usual form, which is in space group P6_3/mmc (COD 1537607).", "The relaxed crystal is itself among the listed phases, one built by analogy with a form of CeMnOTe₂.", "Its electrons could fill whole bands, but these overlap the next by at least 0.99 eV."]}, "run_times": {"relaxation_and_ground_state": ["The learned potential PET-OMat, first guess at the structure, which DFT may not use (10 atoms): 11 s on 4 vCPUs (AMD EPYC).", "r²SCAN single point (10 atoms, 40 k-points, spin-polarised): 48 s on 4 vCPUs (Intel Xeon).", "r²SCAN single point, 19 runs (spin-polarised): from 34 s (10 atoms, 240 k-points, light settings) to 6.4 min (40 atoms, 72 k-points, light settings) on 16 vCPUs (Intel Xeon), summing to 34 min.", "r²SCAN relaxation, 4 runs (spin-polarised): from 3.9 min (10 atoms, 162 k-points, 9 steps) to 13 min (20 atoms, 80 k-points, 9 steps) on 16 vCPUs (Intel Xeon), summing to 29 min.", "r²SCAN single point with band energies (10 atoms, 400 k-points, bands at 239 k-points, spin-polarised): 2.0 min on 16 vCPUs (Intel Xeon).", "r²SCAN single point with density of states (10 atoms, 96 k-points, 768-point k-mesh for the density of states, spin-polarised): 55 s on 16 vCPUs (Intel Xeon).", "r²SCAN+SOC single point with density of states (10 atoms, 96 k-points, 768-point k-mesh for the density of states): 7.5 min on 16 vCPUs (Intel Xeon).", "Together these used 20 vCPU-hours."]}}